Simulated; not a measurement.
{"formula": "C8H17ClF2N3O2P", "space_group": "P-1", "property": "orbital make-up of the electronic states", "method": {"name": "r²SCAN+rVV10, with Löwdin's projections of the states", "program": "our DFT code", "known_error": "In our tests on 61 crystals, our DFT code and VASP agreed within 0.05 eV on a centre and 1 point on a share nine times in ten, but another choice of orbitals often changes a share by 10 to 60% of itself, and typically moves a centre by 0.1 eV, or by 0.3 for an early metal's d and 0.7 for a metal's p."}, "notes": ["Our DFT code projects the states on free atoms' orbitals, made orthogonal by Löwdin's method, and our own script averages over energy, so counts and shares are approximate.", "A shell's centre is the mean energy of the middle 80% of its filled states, over all its element's atoms, and its marks are the means around their 10% and 90% points. Its count includes its share of the bonds, so a formally empty shell has one too.", "Energies are from the valence-band top, and states are counted down to −12 eV. A shell may have gaps between its marks, so its centre is a mean and needn't be a level. Weight in a distant band can pull a mark far out, and the centre too.", "The shares of the highest filled and the lowest empty state are means over any states that are degenerate with them. Those within 0.3 eV can differ, since a flatter band nearby can outweigh that state.", "The rest of the states lies in shells that aren't named, such as most elements' outer s, or in no orbital, as between the atoms.", "The remaining notes are on the crystal's structure and ground state.", "In a crystal of molecules, the gap in r²SCAN+rVV10 was typically 35 to 45% narrower than by G₀W₀ in our tests."], "caution": "Some of these results are doubtful; see the notes after them.", "values": {"filled_shells": {"C 2p": {"electrons_per_atom": 2.8, "centre_eV": -4.34, "lower_mark_eV": -8.7, "upper_mark_eV": -2.0}, "H 1s": {"electrons_per_atom": 0.7, "centre_eV": -4.9, "lower_mark_eV": -10.6, "upper_mark_eV": -2.1}, "P 3p": {"electrons_per_atom": 1.4, "centre_eV": -5.75, "lower_mark_eV": -8.8, "upper_mark_eV": -2.0}, "O 2p": {"electrons_per_atom": 4.8, "centre_eV": -2.68, "lower_mark_eV": -6.1, "upper_mark_eV": -0.7}, "N 2p": {"electrons_per_atom": 4.1, "centre_eV": -4.41, "lower_mark_eV": -9.3, "upper_mark_eV": -0.1}, "Cl 3p": {"electrons_per_atom": 5.0, "centre_eV": -2.8, "lower_mark_eV": -6.5, "upper_mark_eV": -2.0}, "F 2p": {"electrons_per_atom": 5.1, "centre_eV": -6.03, "lower_mark_eV": -9.4, "upper_mark_eV": -3.9}}, "shares_within_0.3_eV_of_the_valence_band_top_percent": {"N 2p": 62, "C 2p": 14, "O 2p": 13, "H 1s": 4, "P 3p": 1, "the rest": 4}, "shares_within_0.3_eV_of_the_conduction_band_bottom_percent": {"C 2p": 41, "O 2p": 17, "Cl 3p": 15, "N 2p": 9, "F 2p": 3, "P 3p": 2, "H 1s": 1, "the rest": 12}, "shares_of_the_highest_filled_state_percent": {"N 2p": 63, "O 2p": 14, "C 2p": 12, "H 1s": 5, "P 3p": 1, "Cl 3p": 1, "the rest": 3}, "shares_of_the_lowest_empty_state_percent": {"C 2p": 40, "O 2p": 16, "Cl 3p": 15, "N 2p": 8, "H 1s": 3, "F 2p": 2, "P 3p": 2, "the rest": 13}}, "structure": {"cell": {"a": 7.84, "b": 9.629, "c": 9.708, "alpha": 99.69, "beta": 106.1, "gamma": 109.92}, "sites": [["C", "2i", 0.022, 0.3474, 0.242], ["C", "2i", 0.1604, 0.5082, 0.252], ["C", "2i", 0.1847, 0.6955, 0.8608], ["C", "2i", 0.1679, 0.3016, 0.9082], ["C", "2i", 0.2566, 0.1242, 0.3921], ["C", "2i", 0.2766, 0.3158, 0.8002], ["C", "2i", 0.3757, 0.0602, 0.3173], ["C", "2i", 0.3769, 0.2051, 0.7998], ["H", "2i", 0.0911, 0.6506, 0.584], ["H", "2i", 0.0725, 0.2628, 0.1978], ["H", "2i", 0.0353, 0.179, 0.6047], ["H", "2i", 0.0607, 0.1831, 0.8794], ["H", "2i", 0.1242, 0.5965, 0.3081], ["H", "2i", 0.1499, 0.5187, 0.14], ["H", "2i", 0.0921, 0.3777, 0.9047], ["H", "2i", 0.1876, 0.6921, 0.9732], ["H", "2i", 0.2425, 0.6156, 0.8192], ["H", "2i", 0.2798, 0.8118, 0.8683], ["H", "2i", 0.3113, 0.531, 0.3134], ["H", "2i", 0.2697, 0.3318, 0.0224], ["H", "2i", 0.2687, 0.0855, 0.7559], ["H", "2i", 0.3859, 0.4344, 0.8334], ["H", "2i", 0.4567, 0.3468, 0.4331], ["H", "2i", 0.466, 0.2233, 0.7304], ["H", "2i", 0.4716, 0.2227, 0.9133], ["P", "2i", 0.2165, 0.3701, 0.5305], ["O", "2i", 0.1058, 0.0331, 0.3943], ["O", "2i", 0.3624, 0.5322, 0.6054], ["N", "2i", 0.0184, 0.332, 0.3904], ["N", "2i", 0.1407, 0.2887, 0.6484], ["N", "2i", 0.331, 0.2785, 0.4472], ["Cl", "2i", 0.3102, 0.0661, 0.1275], ["F", "2i", 0.3332, 0.9136, 0.318], ["F", "2i", 0.4316, 0.8598, 0.6124]], "relaxed_in": "r²SCAN+rVV10", "starting_structure": "a measured one from the Crystallography Open Database"}, "ground_state": {"method": "r²SCAN+rVV10", "program": "our DFT code", "energy_above_hull_meV_per_atom": 223, "magnetic_order": "none"}, "notes_on_the_results": {"notes": ["What a shell has below the lowest energy that is counted, as in the 2s bands of N, O and F, is left out, so its count can be short. That limit may run through a band here, so the marks and centres of H 1s may depend on it.", "The remaining notes are on the crystal's structure and ground state.", "Its volume ends 5% smaller than in the measured structure from which it began. The calculation leaves out thermal and zero-point expansion."]}, "run_times": {"this_property": ["Our DFT code, r²SCAN+rVV10 single point with density of states (68 atoms, 36 k-points, 392-point k-mesh for the density of states): 2.8 min on 16 vCPUs (AMD EPYC)."]}}